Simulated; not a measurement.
{"formula": "Ag2GaAlO4", "space_group": "P-3m1", "property": "electronic permittivity and Born charges", "method": {"name": "HSE06 perturbation theory, with the ions held, on the structure from r²SCAN", "program": "dft", "known_error": "In our tests of HSE06 on 19 crystals without moments, the electronic permittivity was typically 2% from the measured one, and at worst 35% too low."}, "notes": ["The indices and the reflectance, at normal incidence, hold well below the gap and above the vibrations, and the polarisability is by Clausius and Mossotti's relation. A single permittivity is a mean over directions, and the single index and the reflectance follow from the mean electronic permittivity. The principal indices are listed lowest first, and the birefringence is their spread.", "Tensors have x along a and y in the plane of a and b, and a Born tensor is that of the atom at its site's listed position, with a row for each direction of the field. An element's sites are numbered in the structure's order.", "The structure's stability wasn't tested in HSE06.", "The remaining notes are on the crystal's structure and ground state.", "r²SCAN puts Cu's and Ag's filled d levels too high, so such a compound's gap is typically 0.8 to 1.5 eV too narrow, and can close."], "caution": "Some of these results are doubtful; see the notes after them.", "values": {"electronic_permittivity": 4.98, "refractive_index": 2.23, "principal_refractive_indices": [2.172, 2.26, 2.26], "birefringence": 0.088, "reflectance_below_the_gap": 0.145, "electronic_polarisability_Å3_per_formula_unit": 12.5, "electronic_permittivity_tensor": [[5.11, 0, 0], [0, 5.11, 0], [0, 0, 4.72]], "born_charges_e": [{"site": "Ag", "mean": 1.17, "tensor": [[0.83, 0, 0], [0, 0.83, 0], [0, 0, 1.85]]}, {"site": "Ga", "mean": 3.22, "tensor": [[3.43, 0, 0], [0, 3.43, 0], [0, 0, 2.8]]}, {"site": "Al", "mean": 3.14, "tensor": [[3.17, 0, 0], [0, 3.17, 0], [0, 0, 3.07]]}, {"site": "O1", "mean": -2.2, "tensor": [[-2.13, 0, 0], [0, -2.13, 0], [0, 0, -2.34]]}, {"site": "O2", "mean": -2.15, "tensor": [[-2.0, 0, 0], [0, -2.0, 0], [0, 0, -2.44]]}]}, "structure": {"cell": {"a": 2.931, "c": 12.348}, "sites": [["Ag", "2d", "1/3", "2/3", 0.253], ["Ga", "1a", 0, 0, 0], ["Al", "1b", 0, 0, 0.5], ["O", "2d", "1/3", "2/3", 0.0827], ["O", "2d", "1/3", "2/3", 0.4238]], "relaxed_in": "r²SCAN", "starting_structure": "a calculated one from the Open Quantum Materials Database"}, "ground_state": {"method": "r²SCAN", "program": "dft", "energy_above_hull_meV_per_atom": 8, "magnetic_order": "none"}, "notes_on_the_results": {"notes": ["Where the gap without exact exchange is narrow or closed, as it is here, HSE06's electronic permittivity can be far off."]}, "run_times": {"this_property": ["HSE06 single point (8 atoms, 72 k-points): 12 s on 16 vCPUs (AMD EPYC).", "HSE06 DFPT permittivity and Born charges with their ground state (8 atoms, 72 k-points, 72-point k-mesh for the field's response in a reduced basis, 16-point k-mesh for the exact exchange in that response): 6.4 min on 16 vCPUs (AMD EPYC).", "Together these used 1.8 vCPU-hours."]}}